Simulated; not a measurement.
{"formula": "KNaNpBr6", "space_group": "P-31c", "property": "relaxed structure and formation energy", "method": {"name": "r²SCAN+rVV10", "program": "dft", "known_error": "On compounds of Pa to Cm in our tests, with or without rVV10, it missed over 50 measured formation enthalpies by 0.07 to 0.08 eV per atom and 147 volumes by 2.2% on average."}, "notes": ["A learned potential took the relaxation's first steps, and DFT finished it. No distortion of lower symmetry was looked for, except any that an order of spins or orbitals brings, so the crystal may be unstable against one.", "The values with spin–orbit coupling rest on a further run, with no atom moved and the spins started along c. All the others leave it out. With Pa to Cm we haven't tested the coupling's effect on the formation energy against measurement, and it can differ much between functionals and between programs.", "The hull is built from a list of measured and predicted phases of these elements, in the same method. Most of those were relaxed by a learned potential and then loosely by DFT, which in a few left the potential's cell as it was.", "In our tests the cohesive energies of Th to Cm missed by up to 1 eV per atom.", "The formation energy is relative to bcc K, bcc Na, α-Np and solid Br₂.", "Our list of phases has no other structure of this formula, so none was compared.", "A partly filled 5f shell has several states in r²SCAN, and a calculation can end in one that is up to 0.1 eV per atom above the lowest, with another gap and another ranking of the magnetic orders.", "The moments on neptunium are the spins alone, without the orbital moment, which opposes the spin and is usually as large or larger. The real moments on neptunium, and their order, may be quite different, or they may vanish.", "Neptunium has no stable isotope, so this crystal is radioactive.", "With spin–orbit coupling a gap in r²SCAN+rVV10 is usually too narrow, so it needn't be nearer the real one than the gap without.", "r²SCAN+rVV10 can choose the wrong magnetic order, or give one to a crystal that really has none."], "caution": "Some of these results are doubtful; see the notes after them.", "values": {"formation_energy_eV_per_atom": -1.763, "energy_above_hull_meV_per_atom": 13, "cohesive_energy_eV_per_atom": 3.53, "band_gap_eV": 1.66, "gap_is_direct": true, "least_direct_gap_eV": 1.66, "density_g_per_cm3": 4.06, "volume_Å3_per_atom": 35.37, "magnetic_order": "ferromagnetic", "kind_of_order_is_decided_in_this_method": false, "net_moment_μB_per_formula_unit": 3.0, "formation_energy_with_spin_orbit_eV_per_atom": -1.759, "band_gap_with_spin_orbit_eV": 1.5, "dimensions_of_bonding": 3, "is_polar": false, "nearest_neighbours_Å": {"Np–Br": 2.77, "Na–Br": 2.93, "K–Br": 3.22}, "neighbours": {"K": "6 Br at 3.22 Å [KBr₆ octahedron]", "Na": "6 Br at 2.93 Å [NaBr₆ octahedron, angles 80 to 95°]", "Np": "6 Br at 2.77 Å [NpBr₆ octahedron, angles 86 to 95°]", "Br": "1 Np at 2.77 Å, 1 Na at 2.93 Å and 1 K at 3.22 Å"}, "lowest_mixture_of_other_formulas": [{"formula": "K2NpBr6", "space_group": "P2_1/c", "share_of_atoms": 0.5, "formation_energy_eV_per_atom": -1.847, "structure_is_from": "Alexandria"}, {"formula": "Na2NpBr6", "space_group": "P-3m1", "share_of_atoms": 0.5, "formation_energy_eV_per_atom": -1.706, "structure_is_by_analogy": true}], "energy_above_that_mixture_meV_per_atom": 13}, "structure": {"cell": {"a": 7.376, "c": 13.512}, "sites": [["K", "2b", 0, 0, 0], ["Na", "2c", "1/3", "2/3", 0.25], ["Np", "2d", "2/3", "1/3", 0.25], ["Br", "12i", 0.0167, 0.3731, 0.6312]], "relaxed_in": "r²SCAN+rVV10", "before_relaxation": {"source": "a calculated one from the Alexandria database", "space_group": "P-31c", "cell": {"a": 7.548, "c": 14.19}, "sites": [["K", "2b", 0, 0, 0], ["Na", "2c", "1/3", "2/3", 0.25], ["Np", "2d", "2/3", "1/3", 0.25], ["Br", "12i", 0.0234, 0.3759, 0.6366]]}}, "notes_on_the_results": {"notes": ["Through its 6 Br, Na shares edges with 3 Np. Through its 6 Br, Np shares edges with 3 Na. That count leaves out K.", "The magnetic order is undecided, since the lowest states are too close to rank with confidence. The spins lie 7.4 Å or more apart and hardly couple, so they would be paramagnetic at all but the lowest temperatures.", "The gap depends on the order: in r²SCAN+rVV10 and on the same k-points, another state, with opposed spins and no net moment, has a gap that is 0.10 eV wider.", "The band gap is direct, at Γ. Both edges of the gap belong to the majority spin. r²SCAN puts the filled 5f levels of neptunium too high and the empty ones too low, so the real gap may be much wider than r²SCAN's, as it was by 1.5 to 2 eV in our tests of three dioxides."]}, "run_times": {"relaxation_and_ground_state": ["The learned potential PET-OMat, first guess at the structure, which DFT may not use (18 atoms): 6 s on 4 vCPUs (AMD EPYC).", "r²SCAN+rVV10 single point, 4 runs (18 atoms, 18 k-points): from 29 s (light settings) to 2.0 min (spin-polarised) on 4 vCPUs (Intel Xeon), summing to 4.8 min.", "r²SCAN+rVV10 single point, 5 runs (spin-polarised, light settings): from 11 s (18 atoms, 32 k-points) to 58 s (36 atoms, 16 k-points) on 16 vCPUs, summing to 2.7 min.", "r²SCAN+rVV10 relaxation, 3 runs (18 atoms, spin-polarised): from 90 s (75 k-points, 2 steps) to 2.7 min (18 k-points, 10 steps) on 16 vCPUs, summing to 5.8 min.", "r²SCAN+rVV10 single point with band energies, 3 runs (18 atoms, spin-polarised): from 25 s (75 k-points, bands at 29 k-points) to 45 s (75 k-points, bands at 3 k-points) on 16 vCPUs, summing to 1.7 min.", "r²SCAN+rVV10+SOC single point with band energies, 2 runs (18 atoms, 12 k-points): 3.6 min (bands at 14 k-points) and 12 min (with a search for the band edges over many further k-points) on 16 vCPUs (Intel Xeon).", "Together these used 7.3 vCPU-hours."]}}